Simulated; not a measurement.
{"formula": "Y2Ni3Ge4", "space_group": "Cmce", "property": "Bader charges", "method": {"name": "r²SCAN, with Bader's analysis of the density", "program": "our DFT code", "known_error": "In our tests on over 100 crystals, our DFT code's and VASP's mean charges of an element differed by 0.01 e in the median, and by about 0.3 e at most, in perchlorates, where our DFT code's match a calculation with all the electrons."}, "notes": ["Sites are numbered by element in the order of the structure's list, and are given only where an element's atoms differ by 0.05 e or more.", "A Bader charge is not an oxidation state: in a salt it's usually smaller, and in an alloy it also counts how the atoms share the space.", "Our own script averages the atoms' charges, and gives any maximum of the density on a bond between two like atoms of a non-metal or metalloid to those atoms.", "Electrons between the atoms, as in an electride, count as an atom's unless the density has a maximum there."], "values": {"mean_charges_e": {"Y": 1.61, "Ni": -0.36, "Ge": -0.53}, "charges_of_unlike_sites_e": {"Ge1": -0.58, "Ge2": -0.48}, "mean_basin_volumes_Å3": {"Y": 14.6, "Ni": 13.9, "Ge": 18.4}}, "structure": {"cell": {"a": 5.541, "b": 14.432, "c": 7.215}, "sites": [["Y", "8f", 0, 0.1109, 0.406], ["Ni", "4a", 0, 0, 0], ["Ni", "8e", 0.25, 0.2755, 0.25], ["Ge", "8e", 0.25, 0.4411, 0.25], ["Ge", "8f", 0, 0.1847, 0.024]], "relaxed_in": "r²SCAN", "starting_structure": "a calculated one from the Alexandria database"}, "ground_state": {"method": "r²SCAN", "program": "our DFT code", "energy_above_hull_meV_per_atom": 103, "magnetic_order": "none"}, "run_times": {"this_property": ["Our DFT code, r²SCAN single point with Bader charges (18 atoms, 320 k-points): 37 s on 16 vCPUs (Intel Xeon)."]}}